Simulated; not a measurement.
{"formula": "CdSnSb2", "space_group": "I-42d", "property": "Mössbauer parameters", "of": {"nucleus": "119Sn"}, "method": {"name": "r²SCAN+rVV10", "program": "dft", "known_error": "In our tests its isomer shifts missed 27 measured ones by 0.12 mm/s on average, and its splittings were typically a quarter off, and too large for tin(II)."}, "notes": ["The parameters are for atoms at rest. Velocities are for the γ ray of 23.87 keV. The splitting has the sign of eQVzz, for the excited level's tabulated quadrupole moment Q of −132 mb (Stone, IAEA, INDC(NDS)-0833, 2021).", "The isomer shift is against CaSnO₃ or SnO₂, from the density at the nucleus by a straight line that is fitted to the measured shifts of 27 sites. How well it ranks similar crystals hasn't been tested.", "Spin–orbit coupling is left out, which can move the gradients at and beside Sn and Sb. In our tests it moved some heavy elements' by next to nothing, and Bi's in Bi₂Se₃ by over half."], "caution": "The crystal's structure or ground state is in some doubt; see the notes after the results.", "structure": {"cell": {"a": 6.531, "c": 12.904}, "sites": [["Cd", "4a", 0, 0, 0], ["Sn", "4b", 0, 0, 0.5], ["Sb", "8d", 0.2481, 0.25, 0.125]], "relaxed_in": "r²SCAN+rVV10", "starting_structure": "a calculated one from the Materials Project"}, "values": {"sites": {"Sn": {"isomer_shift_mm_per_s": 1.97, "quadrupole_splitting_mm_per_s": -0.03, "Vzz_1e21_V_per_m2": 0.35, "asymmetry": 0, "Vzz_axis": "along c"}}}, "ground_state": {"method": "r²SCAN+rVV10", "program": "dft", "energy_above_hull_meV_per_atom": 0, "magnetic_order": "none"}, "notes_on_the_results": {"notes": ["By Löwdin's projections, Sn's valence shell holds 1.40 s and 2.41 p electrons, of which the p orbital along the axis of Vzz holds 0.80 electrons, and the two across it 0.80 each on average. These counts move charge from anions to cations, so they compare only between sites with like neighbours, and to about 0.03 electron. In our tests an imbalance of under 0.2 electron followed the gradient poorly. In a few test crystals an s electron was worth about +3.6 mm/s of shift, and a p electron −0.4.", "The remaining notes are on the crystal's structure and ground state.", "The ground state's bands, in r²SCAN+rVV10, touch or overlap only slightly, and that functional can close a real gap."]}, "run_times": {"this_property": ["r²SCAN+rVV10 single point with electric field gradients, 2 runs (8 atoms): 11 s (800 k-points) and 20 s (1,600 k-points) on 16 vCPUs (AMD EPYC).", "r²SCAN+rVV10 single point (8 atoms, 392 k-points): 43 s on 4 vCPUs (AMD EPYC).", "Together these used 11 vCPU-minutes."]}}